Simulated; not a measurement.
{"formula": "Cu3Al", "space_group": "I4/mmm", "property": "surface energy and work function", "of": {"face": "(1 0 1)", "terminations": ["Cu, with Cu at 0.81 Å and Al at 1.62 Å beneath it as cut", "Cu, with Al at 0.81 Å beneath it as cut"]}, "method": {"name": "r²SCAN on a slab", "program": "dft", "known_error": "In our r²SCAN tests, work functions were 0.2 eV too low on average and up to 0.7 (37 faces of 16 crystals), and five elements' mean surface energies within 21% of measurement; compounds' are untested."}, "notes": ["The surface stress is rough: in our test on one face of a metal, it went from 0.8 to 1.9 N/m with the mesh and the thickness.", "The cut breaks 40.4 Cu–Cu (2.56 to 2.58 Å) and 27.0 Cu–Al (2.56 to 2.58 Å) bonds per nm², for the two new faces together.", "The slab's two sides differ, so its energy and stress are their means, and any pair of numbers is in the order of the terminations.", "The slab is bare and stoichiometric. A learned potential (PET-OMat) chose its cut and starting positions, from which r²SCAN relaxed it, with its middle held. A reconstruction may have been missed, and no other thickness was tried."], "structure": {"cell": {"a": 3.622, "c": 7.348}, "sites": [["Cu", "2a", 0, 0, 0], ["Cu", "4d", 0, 0.5, 0.25], ["Al", "2b", 0, 0, 0.5]], "relaxed_in": "r²SCAN", "starting_structure": "a calculated one from the Alexandria database", "slab": {"atoms": 20, "thickness_A": 16.2, "surface_cell": {"a": 3.62, "b": 4.48, "gamma": 113.9}}}, "values": {"mean_surface_energy_J_per_m2": 1.89, "work_function_eV": [4.22, 4.22], "mean_tensile_surface_stress_averaged_over_directions_N_per_m": 0.9, "outer_atoms_move_out_from_slab_middle_A": [{"Cu": -0.15}, {"Cu": -0.17}]}, "ground_state": {"method": "r²SCAN", "program": "dft", "energy_above_hull_meV_per_atom": 2, "magnetic_order": "none"}, "notes_on_the_results": {"notes": ["Another cut of this face gives 1.88 J/m²."]}, "run_times": {"this_property": ["The learned potential PET-OMat, first guess at the structure, which DFT may not use (4 atoms): 9 s on 4 vCPUs (AMD EPYC).", "The learned potential PET-OMat, screening and relaxations of candidate slabs, 3 runs (at most 112 atoms): from 26 s (1 face) to 1.9 min (13 faces) on 16 vCPUs, summing to 2.8 min.", "r²SCAN relaxation in a fixed cell, 4 runs (cell with vacuum, 4 steps): from 13 s (16 atoms, 100 k-points) to 72 s (40 atoms, 54 k-points) on 16 vCPUs (AMD EPYC), summing to 2.5 min.", "r²SCAN single point, 4 runs: from 28 s (8 atoms, 2,080 k-points) to 70 s (40 atoms, 104 k-points, cell with vacuum) on 16 vCPUs (AMD EPYC), summing to 2.9 min.", "r²SCAN single point, 4 runs: from 30 s (4 atoms, 4,050 k-points) to 57 s (4 atoms, 4,433 k-points) on 4 vCPUs (AMD EPYC), summing to 2.7 min.", "Together these used 2.4 vCPU-hours.", "These runs were for 4 cuts of its faces together."]}}